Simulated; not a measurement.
{"series": "B between two crystals of Ru(0001)", "what_changes": "its amount", "about": "These values are gathered from the members' own records, and the series may have further members that aren't given here. A pair of members is compared in the methods that have both. The methods disagree on it if two put it in opposite orders, each by more than any stated margin, and it's otherwise too close to tell if one is within that margin. Signs are counted likewise. A percentage is null where the mean size is within the margin. Agreement between methods doesn't show that they're right.", "quantities": [{"quantity": "the specific resistance at 300 K, in fΩ m²", "methods_and_checks": ["Landauer transmission at zero bias between perfect leads, by plane-wave DFT, with every method on one structure. The value is 1/G − (1/G₁ + 1/G₂)/2, where G₁ and G₂ are the ballistic conductances of the two leads alone. A join with foreign atoms is in the lowest form that was found with the conductors' faces free to rearrange, and not as a process would leave it. Leads of one conductor are aligned or twinned, so their clean join has no ordinary grain boundary and little or no resistance, whereas two conductors' has its own. Its values can differ twofold between nearly tied forms, or between repeats. This method missed its lab check. On sharp joins of 27 pairs of elemental metals, the main method differed from the resistances measured in cold, mostly sputtered multilayers by a factor of 1.8 on average, with 16 too high, and several off by over threefold. A magnet counted by a quarter of the sum of its two spins' resistances. Without the 4 pairs that mix most in those samples the mean factor was 1.6. Where two pairs' measurements differ by over 75%, it ordered them rightly 83% of the time. Through a layer of h-BN it was many orders of magnitude under the one measurement, whose transferred sheet may not have been in clean contact. We found no usable measurement for a conducting liner, a residue or a compound's join."], "members": [{"member": "about 3 B atoms per nm²", "note": "It has 3.5 per nm². From the bottom up, the repeat's layers of atoms around the B are 9 Ru / 9 Ru / 2 B / 9 Ru / 9 Ru, with 2.1, 1.2, 1.2 and 2.1 Å between their mean heights. The plane there that the fewest bonds between the leads' atoms cross has 68% as many as in the lower crystal, counting a bond as fading from 2.72 to 3.04 Å. Other forms, in r²SCAN: 0.178 (0.01 J/m² higher) and 0.179 (0.01 J/m² higher).", "r²SCAN": 0.395, "PBEsol": 0.394, "LAK": 0.403}, {"member": "about 7.5 B atoms per nm²", "note": "It has 7.0 per nm². From the bottom up, the repeat's layers of atoms around the B are 9 Ru / 9 Ru / 4 B / 9 Ru / 9 Ru, with 2.1, 1.3, 1.3 and 2.1 Å between their mean heights. The plane there that the fewest bonds between the leads' atoms cross has 22% as many as in the lower crystal, counting a bond as fading from 2.72 to 3.04 Å. Other forms, in r²SCAN: 0.467 (0.02 J/m² higher) and 0.466 (0.04 J/m² higher).", "r²SCAN": 0.511, "PBEsol": 0.498, "LAK": 0.531}, {"member": "about 12 B atoms per nm²", "note": "It has 12.3 per nm². From the bottom up, the repeat's layers of atoms around the B are 9 Ru / 9 Ru / 7 B / 9 Ru / 9 Ru, with 2.1, 1.4, 1.4 and 2.1 Å between their mean heights. The plane there that the fewest bonds between the leads' atoms cross has 16% as many as in the lower crystal, counting a bond as fading from 2.72 to 3.04 Å. Other forms, in r²SCAN: 0.62 (0.02 J/m² higher) and 0.612 (0.03 J/m² higher).", "r²SCAN": 0.625, "PBEsol": 0.582, "LAK": 0.677}], "agreement": {"margin": 0.02, "all methods": {"on_each_member's_sign": {"agree": 3, "disagree": 0}, "on_each_pair's_order": {"agree": 3, "disagree": 0}}, "PBEsol against r²SCAN": {"on_each_member's_sign": {"agree": 3, "disagree": 0}, "on_each_pair's_order": {"agree": 3, "disagree": 0}, "mean_difference": -0.019, "mean_absolute_difference_as_percent_of_the_mean_size": 3.7, "mean_absolute_difference_in_changes_between_members_as_percent_of_their_mean_size": 18.3}, "LAK against r²SCAN": {"on_each_member's_sign": {"agree": 3, "disagree": 0}, "on_each_pair's_order": {"agree": 3, "disagree": 0}, "mean_difference": 0.0267, "mean_absolute_difference_as_percent_of_the_mean_size": 5.2, "mean_absolute_difference_in_changes_between_members_as_percent_of_their_mean_size": 19.1}}}, {"quantity": "the least work of separation that was found, with the foreign atoms free to take either face, in J/m²", "methods_and_checks": ["Plane-wave DFT, at 0 K, with the other methods as single points. A join with foreign atoms is in the lowest form that was found with the conductors' faces free to rearrange, and not as a process would leave it. Leads of one conductor are aligned or twinned, so their clean join has no ordinary grain boundary and little or no resistance, whereas two conductors' has its own. Its values can differ twofold between nearly tied forms, or between repeats. The work of separation is the least that was found for a cut at the join, with the foreign atoms free to take any place on either face, so a fast crack may need more. The leads' atoms only relax after each such move, though that can rebuild a face. None comes from or goes to the bulk on parting, so the faces keep any vacancies of the join. Works of adhesion missed our lab check, on 12 similar pairs, nearly all with Cu. Clean cells at 0 K differed from the measurements, most of which were made hot, by 99% of their size on average (10 too high)."], "members": [{"member": "about 3 B atoms per nm²", "note": "It has 3.5 per nm². From the bottom up, the repeat's layers of atoms around the B are 9 Ru / 9 Ru / 2 B / 9 Ru / 9 Ru, with 2.1, 1.2, 1.2 and 2.1 Å between their mean heights. The plane there that the fewest bonds between the leads' atoms cross has 68% as many as in the lower crystal, counting a bond as fading from 2.72 to 3.04 Å.", "r²SCAN": 5.25, "PBEsol": 5.67, "RPBE": 4.49}, {"member": "about 7.5 B atoms per nm²", "note": "It has 7.0 per nm². From the bottom up, the repeat's layers of atoms around the B are 9 Ru / 9 Ru / 4 B / 9 Ru / 9 Ru, with 2.1, 1.3, 1.3 and 2.1 Å between their mean heights. The plane there that the fewest bonds between the leads' atoms cross has 22% as many as in the lower crystal, counting a bond as fading from 2.72 to 3.04 Å.", "r²SCAN": 5.12, "PBEsol": 5.54, "RPBE": 4.41}, {"member": "about 12 B atoms per nm²", "note": "It has 12.3 per nm². From the bottom up, the repeat's layers of atoms around the B are 9 Ru / 9 Ru / 7 B / 9 Ru / 9 Ru, with 2.1, 1.4, 1.4 and 2.1 Å between their mean heights. The plane there that the fewest bonds between the leads' atoms cross has 16% as many as in the lower crystal, counting a bond as fading from 2.72 to 3.04 Å. On parting, 1 Ru of the leads moved by over 1 Å (up to 3.1), and the work includes whatever that rebuilding gains.", "r²SCAN": 5.41, "PBEsol": 5.92, "RPBE": 4.63}], "agreement": {"margin": 0.05, "all methods": {"on_each_member's_sign": {"agree": 3, "disagree": 0}, "on_each_pair's_order": {"agree": 3, "disagree": 0}}, "PBEsol against r²SCAN": {"on_each_member's_sign": {"agree": 3, "disagree": 0}, "on_each_pair's_order": {"agree": 3, "disagree": 0}, "mean_difference": 0.45, "mean_absolute_difference_as_percent_of_the_mean_size": 8.6, "mean_absolute_difference_in_changes_between_members_as_percent_of_their_mean_size": 31.0}, "RPBE against r²SCAN": {"on_each_member's_sign": {"agree": 3, "disagree": 0}, "on_each_pair's_order": {"agree": 3, "disagree": 0}, "mean_difference": -0.75, "mean_absolute_difference_as_percent_of_the_mean_size": 14.3, "mean_absolute_difference_in_changes_between_members_as_percent_of_their_mean_size": 24.1}}}]}